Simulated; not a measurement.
{"formula": "YbAuCd", "space_group": "Pnma", "property": "Mössbauer parameters", "of": {"nucleus": "197Au"}, "method": {"name": "r²SCAN", "program": "dft", "known_error": "Those of linear gold(I) were 11 to 38% too small, and those of square-planar gold(III) up to 1.9 mm/s off, most of all where the measured one is near zero."}, "notes": ["Spin–orbit coupling is left out, which can move the gradients at and beside Yb and Au. In our tests it moved some heavy elements' by next to nothing, and Bi's in Bi₂Se₃ by over half.", "Where the asymmetry is near 1, the signs and Vzz's axis say little.", "The line was fitted to shifts from −1.47 to +2.45 mm/s, so one outside that range may be further off.", "The remaining notes are on the crystal's structure and ground state.", "r²SCAN binds trivalent Yb too weakly, by about 0.6 eV for each Yb atom beyond its usual error, and divalent YbCl₂ by 0.4, in our tests against measurement. It also puts Yb's filled 4f levels too high, which narrows the gap of a compound of divalent Yb or closes it."], "values": {"sites": {"Au": {"isomer_shift_mm_per_s": null, "quadrupole_splitting_mm_per_s": 2.33, "Vzz_1e21_V_per_m2": 19.6, "asymmetry": 0.88, "Vzz_axis": "at 76° to its shortest bond (to Cd)"}}}, "structure": {"cell": {"a": 7.258, "b": 4.298, "c": 8.79}, "sites": [["Yb", "4c", 0.0482, 0.25, 0.1806], ["Au", "4c", 0.2415, 0.25, 0.8688], ["Cd", "4c", 0.1387, 0.25, 0.558]], "relaxed_in": "r²SCAN", "starting_structure": "a measured one from the Crystallography Open Database"}, "ground_state": {"method": "r²SCAN", "program": "dft", "energy_above_hull_meV_per_atom": 0, "magnetic_order": "none"}, "notes_on_the_results": {"notes": ["The parameters are for atoms at rest. Velocities are for the γ ray of 77.3 keV. The splitting has the sign of eQVzz, for the ground level's tabulated quadrupole moment Q of +547 mb (Stone, IAEA, INDC(NDS)-0833, 2021).", "At Au the isomer shift comes out as +5.85 mm/s.", "By Löwdin's projections in the DFT code, Au's d orbitals hold 9.68 electrons, and dxy + dx²−y² − (dxz + dyz)/2 − dz² is +0.01, with z along the axis of Vzz. These counts move charge from anions to cations, so they compare only between sites with like neighbours, and to about 0.03 electron. A positive imbalance makes Vzz more positive, but uneven p orbitals, which aren't counted, often outweigh it.", "The isomer shift is against a source in Pt, from the density at the nucleus by a straight line that is fitted to the measured shifts of 12 sites. It misses those by nearly a fifth of their range, so the shift isn't given as a value."]}, "run_times": {"this_property": ["r²SCAN single point with electric field gradients (12 atoms, 720 k-points): 3.8 min on 4 vCPUs (Intel Xeon).", "r²SCAN single point with electric field gradients on a coarser k-mesh as a check (12 atoms, 320 k-points): 72 s on 4 vCPUs (Intel Xeon).", "r²SCAN single point (12 atoms, 320 k-points): 32 s on 16 vCPUs (AMD EPYC).", "Together these used 29 vCPU-minutes."]}}